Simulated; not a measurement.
{"formula": "WCoPt", "space_group": "Imm2", "property": "orbital make-up of the electronic states", "method": {"name": "r²SCAN, with Löwdin's projections of the states", "program": "our DFT code", "known_error": "In our tests on 61 crystals, our DFT code and VASP agreed within 0.05 eV on a centre and 1 point on a share nine times in ten, but another choice of orbitals often changes a share by 10 to 60% of itself, and typically moves a centre by 0.1 eV, or by 0.3 for an early metal's d and 0.7 for a metal's p."}, "notes": ["Our DFT code projects the states on free atoms' orbitals, made orthogonal by Löwdin's method, and our own script averages over energy, so counts and shares are approximate.", "A shell's centre is the mean energy of the middle 80% of its filled states, over all its element's atoms, and its marks are the means around their 10% and 90% points. Its count includes its share of the bonds, so a formally empty shell has one too.", "Energies are from the Fermi level, and states are counted down to −12 eV, or −17 for W 5d. A shell may have gaps between its marks, so its centre is a mean and needn't be a level. Weight in a distant band can pull a mark far out, and the centre too.", "Densities of states are of both spins, and are converged to about 5%, except beside narrow peaks and in dips. Those at the Fermi level are averaged over about 0.1 eV, so beside a steep edge they take in its tail.", "The rest of the states lies in shells that aren't named, such as most elements' outer s, or in no orbital, as between the atoms. Most metals' empty p shells aren't projected on, so their neighbours' counts and shares take in part of that weight.", "These states are calculated without spin–orbit coupling, which would split Pt 5d and W 5d.", "The remaining notes are on the crystal's structure and ground state.", "r²SCAN puts the magnetic metals Cr, Fe and Co too low in energy beside many of their compounds, so one that has been made can seem unstable, most of all where that element is among its competing phases.", "r²SCAN can give a metal moments that are too large, or that the real one lacks, and can choose the wrong order."], "values": {"filled_shells": {"W 5d": {"electrons_per_atom": 5.0, "centre_eV": -3.27, "lower_mark_eV": -6.3, "upper_mark_eV": -0.8}, "Co 3d": {"electrons_per_atom": 7.8, "centre_eV": -2.09, "lower_mark_eV": -4.4, "upper_mark_eV": -0.6}, "Pt 5d": {"electrons_per_atom": 8.8, "centre_eV": -4.53, "lower_mark_eV": -6.4, "upper_mark_eV": -1.7}}, "states_at_the_fermi_level_per_eV_per_atom": 0.54, "mean_states_per_eV_per_atom_in_ranges_from_the_fermi_level": {"−1.5 to 0 eV": 1.11, "−0.3 to 0 eV": 0.83, "0 to 0.3 eV": 0.47, "0 to 1.5 eV": 0.67}, "shares_at_the_fermi_level_percent": {"Co 3d": 45, "W 5d": 26, "Pt 5d": 19, "the rest": 11}, "states_at_the_fermi_level_per_eV_per_atom_of_its_element": {"W 5d": 0.42, "Co 3d": 0.73, "Pt 5d": 0.3}}, "structure": {"cell": {"a": 2.748, "b": 3.694, "c": 8.173}, "sites": [["W", "2a", 0, 0, 0], ["Co", "2a", 0, 0, 0.3473], ["Pt", "2a", 0, 0, 0.6758]], "relaxed_in": "r²SCAN", "starting_structure": "a calculated one from the Alexandria database"}, "ground_state": {"method": "r²SCAN", "program": "our DFT code", "energy_above_hull_meV_per_atom": 95, "magnetic_order": "antiferromagnetic"}, "notes_on_the_results": {"notes": ["Within 1.5 eV of the Fermi level the density of states, per eV and atom and averaged over about 0.1 eV, is highest (1.72) at −1.45 eV. It stays above half of that from −2.03 to −0.43 eV, which reaches beyond those 1.5 eV. Within 1.5 eV of the Fermi level it is lowest (0.45) at +0.15 eV."]}, "run_times": {"this_property": ["Our DFT code, r²SCAN single point with density of states (6 atoms, 648 k-points, 4,335-point k-mesh for the density of states, spin-polarised): 77 s on 16 vCPUs (AMD EPYC)."]}}